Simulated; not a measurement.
{"formula": "KNa2P3O9", "space_group": "P-1", "property": "point defect", "of": {"defect": "C on O's site", "site": ["O", "2i", 0.1492, 0.8723, 0.3503]}, "method": {"name": "r²SCAN supercell at one k-point, searched from several starting structures in PBEsol, corrected for its size, and set against HSE06's band edges", "program": "VASP 6.6.1, with our DFT code for the band edges and the permittivity, and pydefect 0.10.1 for the correction", "known_error": "Twenty-four acceptors' levels were 0.26 eV from measured ones on average, and mostly too deep; formation energies were 0.5 eV off for Schottky and Frenkel pairs, nearly all in halides, and a like calculation of neutral oxygen vacancies was 0.8 eV off."}, "notes": ["The remaining notes are on the crystal's structure and ground state.", "The gap in r²SCAN is typically 20 to 30% too narrow, by our tests."], "caution": "Some of these results are doubtful; see the notes after them.", "values": {"host_band_gap_eV": 7.16, "stable_charges": null, "transition_levels": [{"charges": "+2/+1", "above_valence_band_eV": 1.1, "below_conduction_band_eV": 6.06}, {"charges": "+1/0", "above_valence_band_eV": null, "below_conduction_band_eV": null}, {"charges": "0/-1", "above_valence_band_eV": null, "below_conduction_band_eV": null}, {"charges": "-1/-2", "above_valence_band_eV": 5.35, "below_conduction_band_eV": 1.81}], "formation_energy_with_fermi_level_at_valence_band_top_eV": {"+2": 0.01, "+1": 1.12, "0": null, "-1": 7.36, "-2": 12.7}, "formation_energy_with_fermi_level_in_mid_gap_eV": null, "growth_for_these_energies": {"favours_the_defect": "most", "chemical_potentials_from_elements_at_0_K_eV": {"C": 0.0, "O": -3.31}, "in_equilibrium_with": ["elemental C", "elemental P", "solid NaPO₃ from the Materials Project", "solid KNaP₂O₆ (structure by analogy)", "solid K₂Na₃P₃O₁₀ from the Materials Project"]}, "unpaired_electrons": {"+2": 0, "+1": 1, "0": 0, "-1": 1, "-2": 0}}, "structure": {"cell": {"a": 6.728, "b": 6.878, "c": 9.449, "alpha": 86.91, "beta": 70.04, "gamma": 75.55}, "sites": [["K", "2i", 0.1588, 0.4648, 0.1628], ["Na", "2i", 0.2274, 0.9273, 0.8294], ["Na", "2i", 0.2851, 0.2166, 0.4869], ["P", "2i", 0.237, 0.7448, 0.4763], ["P", "2i", 0.2931, 0.9547, 0.1942], ["P", "2i", 0.3746, 0.3877, 0.7811], ["O", "2i", 0.0623, 0.6496, 0.5671], ["O", "2i", 0.1492, 0.8723, 0.3503], ["O", "2i", 0.1576, 0.0042, 0.0963], ["O", "2i", 0.248, 0.2659, 0.7386], ["O", "2i", 0.2583, 0.5785, 0.8697], ["O", "2i", 0.3326, 0.867, 0.548], ["O", "2i", 0.3943, 0.1067, 0.2294], ["O", "2i", 0.4317, 0.5682, 0.3662], ["O", "2i", 0.479, 0.7483, 0.1264]], "relaxed_in": "r²SCAN", "starting_structure": "a measured one from the Crystallography Open Database"}, "ground_state": {"method": "r²SCAN", "program": "our DFT code", "energy_above_hull_meV_per_atom": 1, "magnetic_order": "none"}, "notes_on_the_results": {"notes": ["Charges from +2 to −2 were calculated, in a supercell of 90 atoms whose images lie 10.8 Å apart. There, at one mean-value k-point, away from Γ, VASP relaxed 19 defect structures with PBEsol, and then, with r²SCAN, the best at each charge that the defect held. A relaxation stops, often at its first step in the second functional, once it is predicted to gain under 4 meV more in the first or 8 meV in the second, and that gain is counted. One that runs out of steps may have up to 50 meV left. The size correction (after Kumagai and Oba) uses a static permittivity of 5.4 to 6.7 by axis. Of three sites it is on the one that is lowest at a charge of −2, by 3.03 and 3.08 eV in PBEsol. Its other charges were started only there, and on another site its levels may differ. Of the nine sites that O has, only three were calculated.", "Aligned by the mean electrostatic potential, HSE06's valence-band top lies 0.84 eV below r²SCAN's, and its conduction-band bottom 0.29 eV above r²SCAN's, whose gap is 6.02 eV with the supercell's settings. Unless it is said below, a deep level stays put while those edges move, so its depth changes by that edge's shift.", "At a charge of −2, it has 2 P at 1.65 Å, where O had 2 P at 1.63 Å. At a charge of −1, with one unpaired electron and 63% of the atoms' spin on one C, it has 2 P at 1.71 Å, where O had 2 P at 1.63 Å. At a charge of +1, with one unpaired electron and 63% of the atoms' spin on one C, it has 1 O at 1.46 Å and 1 P at 1.80 Å, where O had 2 P at 1.63 Å (of which 1 P is now 1.83 Å away), and lies 0.7 Å off the site, and one O atom has moved 1.1 Å towards the defect's site. At a charge of +2, it has 1 O at 1.34 Å, where O had 2 P at 1.63 Å (of which 2 P are now 1.84 Å away), and lies 0.8 Å off the site, and one O atom has moved 1.2 Å towards the defect's site.", "These energies put the crystal 1 meV per atom above its competing phases of other formulas, which is within the functional's error, so it is taken as level with them, which narrows the chemical potentials' range or fixes them.", "The following capture's numbers are only for information, and aren't settled, since the energy of one of its two charges isn't. At a charge of +1 the defect can capture an electron from the conduction-band bottom, which frees 3.84 eV. The atoms then move, by 3.9 amu^½ Å in mass-weighted distance, and give 1.50 eV to phonons, so the emission peaks at 2.34 eV. Of that relaxation, 0.51 eV is the correction for the cell's size, mostly for the ions' polarisation beyond it. The motion and its forces are only those within the cell. By the forces that set off that motion, the phonons' mean energy is 93 meV, and so the Huang–Rhys factor is 16. That makes the band 0.88 eV wide at half its height in the cold, and 0.90 eV at 300 K. The two states' parabolas cross 0.91 eV up, which is the classical barrier to capture without light. Any error in HSE06's gap passes into these energies. This capture is at the level (+1/0), 3.32 eV above the valence-band top and 3.84 eV below the conduction-band bottom. That isn't among the levels above, since the state at a charge of 0 misses being stable by 0.20 eV where it comes nearest. In that state, it has 1 O at 1.60 Å and 2 P at 1.77 Å, where O had 2 P at 1.63 Å, and lies 0.5 Å off the site, and one O atom has moved 1.2 Å towards the defect's site.", "The closed shell at a charge of 0 came out unstable beside a stable open one, from whose structure it wasn't started. So a lower form or spin of it may have been missed, and its energy and levels aren't settled. That charge may be the lowest in mid-gap, so the energy there isn't settled.", "These numbers aren't settled, and are only for information. The charges that came out stable are +2, +1, −1 and −2. With the Fermi level at the valence-band top, the formation energy came out at 4.44 eV at a charge of 0. Counted from the valence-band top, the runs put the level (+1/−1) at 3.12 eV. In mid-gap the formation energy came out at 3.78 eV.", "O₂ is taken as no richer than at 1000 K and 1 bar, and all else is at 0 K. With the Fermi level less than 0.81 eV below the conduction-band bottom its energy is below zero, so it would form until it had pushed the Fermi level back.", "By this method, the last hole at a charge of +2 is bound hardly more deeply, if at all, than one that traps itself in the perfect crystal, which gains 1.23 eV with its self-interaction avoided. So it may belong or pass to the host, and that charge may not be stable. By this method, the last electron at a charge of −2 is bound hardly more deeply, if at all, than one that traps itself in the perfect crystal, which gains 1.74 eV with its self-interaction avoided. So it may belong or pass to the host, and that charge may not be stable. Only the nearest neighbours are listed, so longer bonds may be left out. HSE06 often makes so wide a gap too narrow, by a few tenths of an eV or, in the widest, by over 2 eV, so levels may lie further from one edge or both than is given, and one just inside the true gap may be missed. The edges' error also passes into the formation energies of charged states, and of those with a shallow or localised carrier."]}, "run_times": {"this_property": ["Our DFT code, r²SCAN single point (30 atoms, 24 k-points): 23 s on 4 vCPUs (AMD EPYC).", "Our DFT code, HSE06 single point with band energies (30 atoms, 18 k-points, bands at 3 k-points): 2.1 min on 16 vCPUs (AMD EPYC).", "Our DFT code, r²SCAN single point with band energies (30 atoms, 60 k-points, bands at 4 k-points): 13 s on 16 vCPUs (AMD EPYC).", "Our DFT code, r²SCAN DFPT Γ-point phonons, permittivity and Born charges with their ground state (30 atoms, 24 k-points, further k-points of its own for the field's response): 87 s on 16 vCPUs (AMD EPYC).", "pydefect, finite-size charge corrections, 20 runs: 2 to 3 s each on 4 vCPUs, summing to 44 s.", "Its runs, timed or not, include those on the perfect crystal, and any on an element, but not those behind its hull of competing phases."]}}